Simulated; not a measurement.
{"formula": "Tb4Co3Ga16", "space_group": "P4/mmm", "property": "orbital make-up of the electronic states", "method": {"name": "r²SCAN, with Löwdin's projections of the states", "program": "our DFT code", "known_error": "In our tests on 61 crystals, our DFT code and VASP agreed within 0.05 eV on a centre and 1 point on a share nine times in ten, but another choice of orbitals often changes a share by 10 to 60% of itself, and typically moves a centre by 0.1 eV, or by 0.3 for an early metal's d and 0.7 for a metal's p."}, "notes": ["Our DFT code projects the states on free atoms' orbitals, made orthogonal by Löwdin's method, and our own script averages over energy, so counts and shares are approximate.", "A shell's centre is the mean energy of the middle 80% of its filled states, over all its element's atoms, and its marks are the means around their 10% and 90% points. Its count includes its share of the bonds, so a formally empty shell has one too.", "Energies are from the Fermi level, and states are counted down to −12 eV, or −17 for Tb 5d, Ga 4s and Ga 4p. A shell may have gaps between its marks, so its centre is a mean and needn't be a level. Weight in a distant band can pull a mark far out, and the centre too.", "Densities of states are of both spins, and are converged to about 5%, except beside narrow peaks and in dips. Those at the Fermi level are averaged over about 0.1 eV, so beside a steep edge they take in its tail.", "The rest of the states lies in shells that aren't named, such as most elements' outer s, or in no orbital, as between the atoms. Most metals' empty p shells aren't projected on, so their neighbours' counts and shares take in part of that weight.", "The d shell of Tb is wide enough to take in part of the neighbours' states, so its weight in the filled states and at the Fermi level can be too high.", "The remaining notes are on the crystal's structure and ground state.", "Tb is calculated as trivalent, with its 4f electrons held in the core, so their moment and levels are left out. Its PAW file is pslibrary's, regenerated with an added f projector that was set by agreement with VASP."], "structure": {"cell": {"a": 5.978, "c": 11.017}, "sites": [["Tb", "4i", 0, 0.5, 0.1954], ["Co", "1a", 0, 0, 0], ["Co", "2e", 0, 0.5, 0.5], ["Ga", "2g", 0, 0, 0.2191], ["Ga", "2h", 0.5, 0.5, 0.1931], ["Ga", "4j", 0.2809, 0.2809, 0], ["Ga", "8r", 0.2492, 0.2492, 0.3854]], "relaxed_in": "r²SCAN", "starting_structure": "a calculated one from the Materials Project"}, "values": {"filled_shells": {"Tb 5d": {"electrons_per_atom": 2.5, "centre_eV": -2.92, "lower_mark_eV": -7.1, "upper_mark_eV": -0.7}, "Co 3d": {"electrons_per_atom": 8.0, "centre_eV": -1.7, "lower_mark_eV": -3.1, "upper_mark_eV": -0.8}, "Ga 4s": {"electrons_per_atom": 1.1, "centre_eV": -6.54, "lower_mark_eV": -9.8, "upper_mark_eV": -3.0}, "Ga 4p": {"electrons_per_atom": 2.0, "centre_eV": -3.5, "lower_mark_eV": -8.2, "upper_mark_eV": -0.9}}, "states_at_the_fermi_level_per_eV_per_atom": 0.16, "mean_states_per_eV_per_atom_in_ranges_from_the_fermi_level": {"−1.5 to 0 eV": 0.61, "−0.3 to 0 eV": 0.22, "0 to 0.3 eV": 0.18, "0 to 1.5 eV": 0.34}, "shares_at_the_fermi_level_percent": {"Ga 4p": 45, "Co 3d": 25, "Tb 5d": 19, "Ga 4s": 8, "the rest": 3}, "states_at_the_fermi_level_per_eV_per_atom_of_its_element": {"Tb 5d": 0.18, "Co 3d": 0.31, "Ga 4s": 0.019, "Ga 4p": 0.11}}, "ground_state": {"method": "r²SCAN", "program": "our DFT code", "energy_above_hull_meV_per_atom": 0, "magnetic_order_without_4f_moments": "none"}, "notes_on_the_results": {"notes": ["Within 1.5 eV of the Fermi level the density of states, per eV and atom and averaged over about 0.1 eV, is highest (1.00) at −1.15 eV. It stays above half of that from −2.83 to −0.63 eV, which reaches beyond those 1.5 eV. Within 1.5 eV of the Fermi level it is lowest (0.16) at +0.05 eV."]}, "run_times": {"this_property": ["Our DFT code, r²SCAN single point with density of states (23 atoms, 144 k-points, 726-point k-mesh for the density of states): 58 s on 16 vCPUs (AMD EPYC)."]}}